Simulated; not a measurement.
{"material": "Ga(010) on Ta₂O₅(100) (B-type pentoxide structure)", "family": "metal films on oxides and halides", "design": {"metal": "Ga(010)", "substrate": "Ta2O5(100)"}, "interface": "Ga(010) on Ta₂O₅(100) (B-type pentoxide structure)", "metal_structure": "α-gallium", "model": "A clean film on a clean face, at 0 K. It is strained to a common cell with at least six of its atoms to a layer, and never to a smaller one or a multiple of that, even where the two lattices match, so it usually meets the face at many different sites. The work of adhesion is the work to part them, or twice the metal's surface energy if that is less. The contact angle follows from it by the Young–Dupré equation.", "method": "r²SCAN+rVV10 with PAW at 450 eV, in the DFT code. The learned potential PET-MAD searched for the face's reconstruction and the film's placing, and DFT relaxed the lowest that it found, with the ceramic's lower half held and the film's outer layers rigid. There is no dipole correction. Each material's crystal and surface energy, and an insulator's band edges, were calculated once beforehand, and aren't among this design's timed runs.", "check_against_measurements": {"summary": "The work of adhesion was compared with published wetting, mostly read at second hand (Harding 1970, Ogino 1973, Li 1992, Gladkikh 2015, and others). Nearly all is of liquid drops, whose works were divided by 0.78, the median ratio of the liquids' measured tensions to the calculated surface energies. On 46 pairs, changes were 0.73 J/m² off, against 0.84 for predicting none, but changes of substrate alone were no better than predicting none, and Fe, Co and Ni on silica came out about 1 J/m² too low. So the least change is supported only for a change of metal. A single contact angle, fitted to all pairs, does better, at 0.60. Pairs that reacted in the laboratory were left out, though some are allowed here, such as Ti on MgO. The angle was not scored, and the height and the barrier are unchecked. Three pairs that were found later, on Y₂O₃ and BaTiO₃, were missed by 0.4 to 0.6 J/m², and leave those figures nearly as they are. Only 16 of the listed crystals were compared, so the rest are unchecked, as are films of Sb, Bi and compounds.", "properties": {"work of adhesion": {"bar": "missed, with an error in a change of 0.73 J/m² where at most 0.45 was allowed, and 73% of signs right where 80% were needed", "least_change_taken_as_resolved": "0.8 J/m²"}}, "failed": {"a work of adhesion's change between two substrates": "an error in a change of 0.68 J/m², against a bar of 0.45 and 0.60 for predicting no change"}}, "warnings": ["To fit the cell, the film is strained by over 7% in one direction, far more than a thick film would hold. The work to part is that strained film's, while the metal's surface energy, which sets the contact angle and caps the work of adhesion, is the unstrained one.", "A barrier below about 1 eV may be no barrier at all, since r²SCAN's Fermi level stops near its own conduction edge, which lies up to 0.8 eV below HSE06's.", "There is no Hubbard U, and no spin unless the metal is a magnet, so electrons that pass to the oxide's cations are poorly described."], "caution": "Some of these results are doubtful; see the notes after them.", "work_of_adhesion_J_per_m2": 0.69, "work_to_part_J_per_m2": 0.69, "work_to_part_before_sides_relax_J_per_m2": 1.16, "work_to_part_by_PET_MAD_J_per_m2": 0.5, "given_back_as_sides_relax_J_per_m2": {"film": 0.08, "ceramic": 0.39}, "contact_angle_degrees": 119, "metal_surface_energy_J_per_m2": 1.32, "ceramic_surface_energy_mean_of_both_faces_J_per_m2": 1.26, "first_layer_above_highest_ceramic_atom_angstrom": 1.81, "first_layer_to_nearest_ceramic_atom": {"Ga–O": {"least_angstrom": 2.03, "mean_angstrom": 2.56, "film_atoms": 8, "film_atoms_near_the_least": 4, "near_means_within_angstrom": 0.35}, "Ga–Ta": {"least_angstrom": 2.89, "mean_angstrom": 3.15, "film_atoms": 8, "film_atoms_near_the_least": 5, "near_means_within_angstrom": 0.35}}, "in_the_top_angstrom_of_a_cell_of_the_bare_face": "4 O and 2 Ta", "area_angstrom2": 80.1, "film_principal_strains": [0.079, -0.0732], "angle_as_laid_between_film_shortest_in_plane_bond_and_face_shortest_repeat_degrees": 52.3, "k_mesh": [5, 2, 1], "electron_barrier_with_HSE06_edges_eV": 0.54, "ceramic_HSE06_gap_on_its_mesh_eV": 4.79, "barrier_range_over_the_middle_atoms_eV": 0.52, "barrier_definition": "The bulk's HSE06 conduction edge, lined up on the electrostatic potential at the slab's middle atoms, less the slab's r²SCAN+rVV10 Fermi level. The range is the span of those atoms' line-ups. That span is between single sites of a thin, relaxed slab, and isn't the mean's error. In 173 test designs the innermost atoms alone moved the mean by at most about 0.25 eV.", "bulk_HSE06_and_r2SCAN_edges_seconds_on_16_CPUs": 100, "crystals": ["Ta₂O₅ is indexed in C2/c, with a = 12.782 Å, b = 4.846 Å, c = 5.512 Å, β = 104.2°, as DFT relaxed it. It started from the Crystallography Open Database's entry 1528678, of Nb2O5, which PET-MAD relaxed first.", "Ga is indexed in Cmce, with a = 4.461 Å, b = 7.564 Å, c = 4.491 Å, as DFT relaxed it."], "structure_relaxed_by_PET_MAD": {"cell_angstrom": [[4.846, 0.0, 0.0], [0.0, 16.537, 0.0], [0.0, 0.0, 33.525]], "elements": ["O", "O", "O", "O", "O", "O", "Ta", "Ta", "Ta", "Ta", "Ta", "Ta", "O", "O", "O", "O", "O", "O", "O", "O", "O", "O", "O", "O", "O", "O", "O", "O", "O", "O", "Ta", "Ta", "Ta", "Ta", "Ta", "Ta", "O", "O", "O", "O", "O", "O", "O", "O", "O", "O", "O", "O", "Ta", "Ta", "Ta", "Ta", "Ta", "Ta", "O", "O", "O", "O", "O", "O", "O", "O", "O", "O", "O", "O", "O", "O", "O", "O", "O", "O", "Ta", "Ta", "Ta", "Ta", "Ta", "Ta", "O", "O", "O", "O", "O", "O", "Ga", "Ga", "Ga", "Ga", "Ga", "Ga", "Ga", "Ga", "Ga", "Ga", "Ga", "Ga", "Ga", "Ga", "Ga", "Ga", "Ga", "Ga", "Ga", "Ga", "Ga", "Ga", "Ga", "Ga", "Ga", "Ga", "Ga", "Ga", "Ga", "Ga", "Ga", "Ga", "Ga", "Ga", "Ga", "Ga", "Ga", "Ga", "Ga", "Ga", "Ga", "Ga", "Ga", "Ga", "Ga", "Ga", "Ga", "Ga"], "positions_angstrom": [[0.146, 0.429, 5.5], [0.146, 5.942, 5.5], [0.146, 11.454, 5.5], [4.702, 3.185, 5.5], [4.702, 8.697, 5.5], [4.702, 14.21, 5.5], [1.08, 4.433, 6.303], [1.08, 9.945, 6.303], [1.08, 15.458, 6.303], [3.768, 1.677, 6.302], [3.768, 7.189, 6.302], [3.768, 12.701, 6.302], [2.29, 2.927, 6.341], [2.29, 8.439, 6.341], [2.29, 13.951, 6.341], [2.558, 5.682, 6.339], [2.558, 11.194, 6.339], [2.558, 0.17, 6.339], [0.487, 4.53, 8.094], [0.487, 10.042, 8.094], [0.487, 15.554, 8.094], [4.358, 1.773, 8.094], [4.358, 7.285, 8.094], [4.358, 12.797, 8.094], [2.701, 3.645, 9.439], [2.701, 9.157, 9.439], [2.701, 14.669, 9.439], [2.145, 0.889, 9.439], [2.145, 6.401, 9.439], [2.145, 11.913, 9.439], [3.649, 2.117, 9.828], [3.649, 7.629, 9.828], [3.649, 13.141, 9.828], [1.196, 4.873, 9.827], [1.196, 10.385, 9.827], [1.196, 15.897, 9.827], [4.496, 0.32, 10.637], [4.496, 5.832, 10.637], [4.496, 11.344, 10.637], [0.35, 3.076, 10.637], [0.35, 8.588, 10.637], [0.35, 14.1, 10.637], [2.765, 1.99, 11.785], [2.763, 7.524, 11.776], [2.772, 13.018, 11.766], [2.077, 4.75, 11.763], [2.078, 10.262, 11.789], [2.083, 15.792, 11.775], [3.606, 0.195, 12.604], [3.641, 5.708, 12.491], [3.637, 11.206, 12.529], [1.2, 2.939, 12.509], [1.237, 8.47, 12.605], [1.203, 13.968, 12.486], [4.569, 4.192, 12.963], [4.576, 9.692, 12.976], [4.578, 15.22, 12.976], [0.262, 1.43, 12.976], [0.272, 6.951, 12.972], [0.28, 12.455, 12.964], [1.968, 3.254, 14.281], [1.891, 8.82, 14.426], [2.024, 14.391, 14.212], [2.948, 0.527, 14.425], [2.819, 6.14, 14.215], [2.905, 11.526, 14.303], [0.113, 4.932, 15.697], [0.144, 10.474, 16.012], [0.141, 15.971, 15.973], [4.708, 2.174, 16.009], [4.771, 7.645, 15.936], [4.634, 13.298, 15.692], [1.296, 3.47, 15.994], [1.269, 8.964, 16.222], [1.307, 14.439, 15.911], [3.58, 0.677, 16.217], [3.534, 6.175, 15.921], [3.549, 11.775, 16.041], [2.298, 2.044, 17.091], [2.401, 7.381, 17.071], [2.159, 12.931, 16.727], [2.54, 4.716, 16.728], [2.569, 10.277, 17.094], [2.519, 15.584, 17.048], [7.763, 15.043, 18.927], [7.715, 19.058, 18.957], [7.715, 23.415, 18.974], [7.762, 27.242, 19.004], [9.504, 17.096, 18.925], [9.385, 21.183, 18.808], [9.662, 25.322, 18.875], [9.359, 29.374, 18.8], [5.226, 14.936, 20.407], [5.275, 19.14, 20.477], [5.228, 23.23, 20.447], [5.252, 27.389, 20.478], [6.955, 17.025, 20.408], [6.949, 21.215, 20.326], [6.948, 25.32, 20.477], [6.929, 29.429, 20.312], [7.582, 17.05, 22.818], [7.582, 21.184, 22.818], [7.582, 25.318, 22.818], [7.582, 29.452, 22.818], [9.181, 14.983, 22.818], [9.181, 19.117, 22.818], [9.181, 23.251, 22.818], [9.181, 27.385, 22.818], [5.159, 17.05, 24.243], [5.159, 21.184, 24.243], [5.159, 25.318, 24.243], [5.159, 29.452, 24.243], [6.758, 14.983, 24.243], [6.758, 19.117, 24.243], [6.758, 23.251, 24.243], [6.758, 27.385, 24.243], [7.582, 14.983, 26.6], [7.582, 19.117, 26.6], [7.582, 23.251, 26.6], [7.582, 27.385, 26.6], [9.181, 17.05, 26.6], [9.181, 21.184, 26.6], [9.181, 25.318, 26.6], [9.181, 29.452, 26.6], [5.159, 14.983, 28.025], [5.159, 19.117, 28.025], [5.159, 23.251, 28.025], [5.159, 27.385, 28.025], [6.758, 17.05, 28.025], [6.758, 21.184, 28.025], [6.758, 25.318, 28.025], [6.758, 29.452, 28.025]]}, "structure_relaxed_by_DFT": {"cell_angstrom": [[4.846, 0.0, 0.0], [0.0, 16.537, 0.0], [0.0, 0.0, 33.525]], "elements": ["O", "O", "O", "O", "O", "O", "Ta", "Ta", "Ta", "Ta", "Ta", "Ta", "O", "O", "O", "O", "O", "O", "O", "O", "O", "O", "O", "O", "O", "O", "O", "O", "O", "O", "Ta", "Ta", "Ta", "Ta", "Ta", "Ta", "O", "O", "O", "O", "O", "O", "O", "O", "O", "O", "O", "O", "Ta", "Ta", "Ta", "Ta", "Ta", "Ta", "O", "O", "O", "O", "O", "O", "O", "O", "O", "O", "O", "O", "O", "O", "O", "O", "O", "O", "Ta", "Ta", "Ta", "Ta", "Ta", "Ta", "O", "O", "O", "O", "O", "O", "Ga", "Ga", "Ga", "Ga", "Ga", "Ga", "Ga", "Ga", "Ga", "Ga", "Ga", "Ga", "Ga", "Ga", "Ga", "Ga", "Ga", "Ga", "Ga", "Ga", "Ga", "Ga", "Ga", "Ga", "Ga", "Ga", "Ga", "Ga", "Ga", "Ga", "Ga", "Ga", "Ga", "Ga", "Ga", "Ga", "Ga", "Ga", "Ga", "Ga", "Ga", "Ga", "Ga", "Ga", "Ga", "Ga", "Ga", "Ga"], "positions_angstrom": [[0.146, 0.429, 5.5], [0.146, 5.942, 5.5], [0.146, 11.454, 5.5], [4.702, 3.185, 5.5], [4.702, 8.697, 5.5], [4.702, 14.21, 5.5], [1.08, 4.433, 6.303], [1.08, 9.945, 6.303], [1.08, 15.458, 6.303], [3.768, 1.677, 6.302], [3.768, 7.189, 6.302], [3.768, 12.701, 6.302], [2.29, 2.927, 6.341], [2.29, 8.439, 6.341], [2.29, 13.951, 6.341], [2.558, 5.682, 6.339], [2.558, 11.194, 6.339], [2.558, 0.17, 6.339], [0.487, 4.53, 8.094], [0.487, 10.042, 8.094], [0.487, 15.554, 8.094], [4.358, 1.773, 8.094], [4.358, 7.285, 8.094], [4.358, 12.797, 8.094], [2.701, 3.645, 9.439], [2.701, 9.157, 9.439], [2.701, 14.669, 9.439], [2.145, 0.889, 9.439], [2.145, 6.401, 9.439], [2.145, 11.913, 9.439], [3.649, 2.117, 9.828], [3.649, 7.629, 9.828], [3.649, 13.141, 9.828], [1.196, 4.873, 9.827], [1.196, 10.385, 9.827], [1.196, 15.897, 9.827], [4.496, 0.32, 10.637], [4.496, 5.832, 10.637], [4.496, 11.344, 10.637], [0.35, 3.076, 10.637], [0.35, 8.588, 10.637], [0.35, 14.1, 10.637], [2.764, 1.999, 11.757], [2.766, 7.528, 11.752], [2.772, 13.029, 11.74], [2.079, 4.758, 11.74], [2.079, 10.269, 11.764], [2.082, 15.797, 11.744], [3.593, 0.217, 12.621], [3.631, 5.737, 12.52], [3.623, 11.227, 12.56], [1.211, 2.962, 12.53], [1.252, 8.493, 12.63], [1.214, 13.99, 12.502], [4.581, 4.211, 12.948], [4.586, 9.712, 12.972], [4.59, 15.24, 12.963], [0.252, 1.453, 12.966], [0.267, 6.966, 12.963], [0.275, 12.472, 12.944], [1.998, 3.257, 14.266], [1.934, 8.799, 14.385], [2.049, 14.379, 14.197], [2.903, 0.512, 14.384], [2.829, 6.11, 14.228], [2.888, 11.541, 14.291], [0.098, 4.885, 15.683], [0.148, 10.463, 15.957], [0.136, 15.958, 15.905], [4.732, 2.152, 15.952], [4.802, 7.626, 15.883], [4.653, 13.289, 15.644], [1.319, 3.465, 15.99], [1.286, 8.972, 16.223], [1.318, 14.442, 15.9], [3.595, 0.679, 16.196], [3.564, 6.178, 15.948], [3.572, 11.785, 16.055], [2.315, 2.035, 17.046], [2.416, 7.419, 17.018], [2.166, 12.936, 16.72], [2.52, 4.722, 16.74], [2.582, 10.27, 17.04], [2.519, 15.605, 16.995], [7.881, 15.047, 18.879], [7.826, 19.076, 18.924], [7.838, 23.425, 18.931], [7.858, 27.281, 18.968], [9.539, 17.095, 18.87], [9.358, 21.262, 18.773], [9.699, 25.351, 18.81], [9.362, 29.378, 18.728], [5.338, 14.956, 20.402], [5.36, 19.155, 20.443], [5.35, 23.308, 20.45], [5.325, 27.397, 20.46], [6.974, 17.037, 20.317], [6.923, 21.236, 20.25], [7.002, 25.35, 20.38], [6.921, 29.444, 20.235], [7.56, 17.051, 22.752], [7.56, 21.185, 22.752], [7.56, 25.319, 22.752], [7.56, 29.453, 22.752], [9.159, 14.984, 22.752], [9.159, 19.118, 22.752], [9.159, 23.252, 22.752], [9.159, 27.386, 22.752], [5.137, 17.051, 24.176], [5.137, 21.185, 24.176], [5.137, 25.319, 24.176], [5.137, 29.453, 24.176], [6.736, 14.984, 24.176], [6.736, 19.118, 24.176], [6.736, 23.252, 24.176], [6.736, 27.386, 24.176], [7.56, 14.984, 26.533], [7.56, 19.118, 26.533], [7.56, 23.252, 26.533], [7.56, 27.386, 26.533], [9.159, 17.051, 26.533], [9.159, 21.185, 26.533], [9.159, 25.319, 26.533], [9.159, 29.453, 26.533], [5.137, 14.984, 27.958], [5.137, 19.118, 27.958], [5.137, 23.252, 27.958], [5.137, 27.386, 27.958], [6.736, 17.051, 27.958], [6.736, 21.185, 27.958], [6.736, 25.319, 27.958], [6.736, 29.453, 27.958]]}, "notes_on_the_results": {"warnings": ["Ga(010) is a costly face of α-Ga (1.32 J/m², against 0.75 for (100) by the same method), so it overstates how strongly gallium can hold."]}, "run_times": ["search of a film's placings with PET-MAD (132 atoms): 107 s on 16 vCPUs (AMD EPYC).", "r²SCAN+rVV10 relaxation of a slab, 5 runs (48 to 132 atoms): 48 to 769 s each on 16 vCPUs (AMD EPYC, Intel Xeon).", "r²SCAN+rVV10 levels of a slab (132 atoms): 159 s on 16 vCPUs (AMD EPYC)."]}